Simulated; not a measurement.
{"formula": "La", "space_group": "P6_3/mmc", "property": "relaxed structure and ground state", "method": {"name": "HSEsol", "program": "dft", "in_general": "The crystal is relaxed with density functional theory in a plane-wave PAW code, using HSEsol, a hybrid of PBEsol with a quarter of exact exchange at short range, with spin. DFT starts from a learned potential's guess (PET-MAD or PET-OMat) where that lies near the starting structure, and from the starting structure too where the guess goes far. A few collinear magnetic orders are tried wherever a moment survives, and the relaxation keeps the starting symmetry unless such an order lowers it. All this is at 0 K, for perfectly ordered crystals, without zero-point energy, spin–orbit coupling, a Hubbard U or long-range dispersion forces. Here r²SCAN relaxes each crystal first and searches its magnetic orders. HSEsol then relaxes it again on a coarser k-mesh, and its energy is corrected to the usual mesh by the change that r²SCAN shows between the two. In HSE06, where we tested it, that leaves an error of about 2 meV per atom in an insulator, and up to 20 in a metal. Where both functionals give a crystal no moments and a gap of over 0.15 eV, and r²SCAN shows that the coarser mesh displaces its structure, that is corrected in the same way.", "caveats": ["HSEsol keeps HSE06's screening length, which HSE06's authors chose partly by its agreement with 13 solids' measured band gaps."]}, "notes": ["Formation energy: 0.000 eV per atom, from double hcp La (space group P6_3/mmc).", "HSEsol began from r²SCAN's result, and ran on a coarser k-mesh. Its energy is corrected to the usual mesh by the change that r²SCAN shows between the two, which in a metal leaves it uncertain by 5 to 20 meV per atom."], "values": {"volume_Å3_per_atom": 36.52, "density_g_per_cm3": 6.32, "formation_energy_eV_per_atom": 0.0, "band_gap_eV": 0.0, "magnetic_order": "none"}, "structure": {"cell": {"a": 3.741, "c": 12.051}, "sites": [["La", "2a", 0, 0, 0], ["La", "2c", "1/3", "2/3", 0.25]], "relaxed_in": "HSEsol", "starting_structure": "a measured one from the Crystallography Open Database", "before_relaxation": {"space_group": "P6_3/mmc", "cell": {"a": 3.77, "c": 12.159}, "sites": [["La", "2a", 0, 0, 0], ["La", "2c", "1/3", "2/3", 0.25]]}}, "measured": ["Measured at an unlisted temperature: a = 3.770 Å and c = 12.159 Å (Wyckoff, Crystal Structures, volume 1, 1963; COD 9008525). The relaxed volume is 2.4% smaller."], "notes_on_the_results": {"notes": ["Relaxed La: space group P6_3/mmc, 4 atoms in the primitive cell, 36.52 Å³ per atom, 6.32 g/cm³", "Neighbours: La1 has 12 La (6 at 3.71 and 6 at 3.74 Å) [cuboctahedron]. La2 has 12 La (6 at 3.71 and 6 at 3.74 Å) [anticuboctahedron].", "Magnetism: no moments. No lower state with moments came from a search in r²SCAN.", "r²SCAN had relaxed the crystal to 37.26 Å³ per atom.", "Band gap (HSEsol): none, so it is a metal."]}, "run_times": {"this_calculation": ["r²SCAN single point, 5 runs (4 atoms): from 2 s (192 k-points) to 23 s (243 k-points, spin-polarised, light settings) on 4 vCPUs, summing to 44 s.", "r²SCAN relaxation (4 atoms, 400 k-points, 5 steps): 11 s on 4 vCPUs (AMD EPYC).", "r²SCAN relaxation (4 atoms, 1,800 k-points, 4 steps): 9 s on 16 vCPUs (AMD EPYC).", "HSEsol relaxation (4 atoms, 192 k-points, 4 steps): 77 s on 16 vCPUs (AMD EPYC).", "Together these used 27 vCPU-minutes."]}}